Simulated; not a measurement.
{"formula": "SrGaF6", "space_group": "Fm-3m", "property": "magnetocrystalline anisotropy and orbital moments", "method": {"name": "r²SCAN with spin–orbit coupling, by second variation with a local stand-in for r²SCAN's exchange–correlation kernel in the spins' response", "program": "dft", "known_error": "On 20 ferromagnetic metals in our tests, given their measured structures and orders, it had the measured easy direction for 15 and the anisotropy constant within a factor of two for 10, but another order can reverse its sign."}, "notes": ["These values belong to the calculated collinear order, which may well not be the real one, and another order would have others.", "The finest k-mesh has 216 points, with 95 empty bands and a smearing of 0.1 eV.", "By its cubic symmetry the crystal has no anisotropy of second order.", "The remaining notes are on the crystal's structure and ground state.", "r²SCAN can give a metal moments that are too large, or that the real one lacks, and can choose the wrong order."], "caution": "The crystal's structure or ground state is in some doubt; see the notes after the results.", "structure": {"cell": {"a": 8.581}, "sites": [["Sr", "4a", 0, 0, 0], ["Ga", "4b", 0.5, 0.5, 0.5], ["F", "24e", 0.281, 0, 0]], "relaxed_in": "r²SCAN", "starting_structure": "a calculated one from the Alexandria database"}, "values": {"anisotropy_constant_MJ_per_m3": null}, "ground_state": {"method": "r²SCAN", "program": "dft", "energy_above_hull_meV_per_atom": 187, "magnetic_order": "ferromagnetic", "kind_of_order_is_decided_in_this_method": false}, "notes_on_the_results": {"notes": ["None of the figures below is given as a value, since it is an oxide or a halide that comes out as a metal, which is often false and then spoils the anisotropy.", "Spin–orbit coupling is added to the collinear state by second variation. In r²SCAN the spin moments within atomic spheres are F 0.16 μB. The net spin moment gives μ₀M = 0.07 T.", "Orbital moments within atomic spheres, in second variation, with the spins along a, and positive where parallel to the atom's spin: F 0.007 μB.", "The remaining notes are on the crystal's structure and ground state.", "The magnetic order is undecided, since the lowest states are too close to rank with confidence.", "The crystal's carriers and moments are those of holes in its anions' p bands. A functional without exact exchange spreads such holes too far, and so can a hybrid on the same symmetric structure. A real crystal would probably trap them, on single anions or in bonds between two, and not be a magnetic metal."]}, "run_times": {"this_property": ["r²SCAN single point with force-theorem magnetic anisotropy (8 atoms, 6×6×6 k-mesh, spin-polarised): 41 s on 4 vCPUs (Intel Xeon)."]}}